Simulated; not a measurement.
{"formula": "LaCuSnS3", "space_group": "Pnma", "property": "band gap under pressure", "method": {"name": "r²SCAN, from cells of slightly less and more volume with the shape and atoms relaxed, at 0 K", "program": "dft", "known_error": "In our tests of r²SCAN on nine mostly stiff crystals without moments, the gap's dE/d ln V was on average 1.0 eV from the measured one and its dE/dP 7 meV per GPa, though a soft crystal's error per GPa can be many times that."}, "notes": ["The slopes leave out spin–orbit coupling, which can change them.", "The remaining notes are on the crystal's structure and ground state.", "r²SCAN puts Cu's and Ag's filled d levels too high, so such a compound's gap is typically 0.6 to 1.1 eV too narrow, and can close."], "caution": "Some of these results are doubtful; see the notes after them.", "structure": {"cell": {"a": 8.079, "b": 4.129, "c": 15.997}, "sites": [["La", "4c", 0.2385, 0.25, 0.0411], ["Cu", "4c", 0.1267, 0.25, 0.3703], ["Sn", "4c", 0.0984, 0.25, 0.7643], ["S", "4c", 0.0118, 0.25, 0.6004], ["S", "4c", 0.194, 0.25, 0.2253], ["S", "4c", 0.3764, 0.25, 0.4373]], "relaxed_in": "r²SCAN", "starting_structure": "a calculated one from the Open Quantum Materials Database"}, "values": {"gap_slope_with_pressure_meV_per_GPa": -0.5, "gap_slope_with_log_volume_eV": 0.03, "least_direct_gap_slope_with_log_volume_eV": 0.03, "hydrostatic_bulk_modulus_GPa": 55.4}, "ground_state": {"method": "r²SCAN", "program": "dft", "energy_above_hull_meV_per_atom": 48, "band_gap_eV": 1.18, "band_gap_with_spin_orbit_eV": 1.14, "magnetic_order": "none"}, "notes_on_the_results": {"notes": ["With 2% less and more volume (steps of 0.02 in ln V), and the shape and atoms relaxed, the pressure changes by +1.16 and −1.05 GPa, which is a bulk modulus of 55.4 GPa. Each 1% of volume changes a by 0.32%, b by 0.35% and c by 0.33%.", "The r²SCAN gap changes by −1 meV when squeezed and by 0 meV when stretched, so dE/d ln V is 0.03 eV and dE/dP is −0.5 meV per GPa.", "The gap stays direct, so the least direct gap has nearly the same slope.", "Its elastic constants didn't settle whether the structure is mechanically stable, and these results are for it with its symmetry kept.", "A slope of under 1 eV in the volume is within the method's error, so even its sign is unsure."]}, "run_times": {"this_property": ["r²SCAN relaxation in a fixed cell, 6 runs (24 atoms, 80 k-points): from 21 s (4 steps) to 31 s (5 steps) on 16 vCPUs (AMD EPYC), summing to 2.5 min.", "r²SCAN single point with band energies, 3 runs (24 atoms, 16 k-points, bands at 44 k-points): 11 to 19 s each on 16 vCPUs (AMD EPYC), summing to 44 s.", "Together these used 53 vCPU-minutes."]}}